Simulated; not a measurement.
{"formula": "LaCu4In", "space_group": "F-43m", "property": "orbital make-up of the electronic states", "method": {"name": "r²SCAN, with Löwdin's projections of the states", "program": "our DFT code", "known_error": "In our tests on 61 crystals, our DFT code and VASP agreed within 0.05 eV on a centre and 1 point on a share nine times in ten, but another choice of orbitals often changes a share by 10 to 60% of itself, and typically moves a centre by 0.1 eV, or by 0.3 for an early metal's d and 0.7 for a metal's p."}, "notes": ["Our DFT code projects the states on free atoms' orbitals, made orthogonal by Löwdin's method, and our own script averages over energy, so counts and shares are approximate.", "A shell's centre is the mean energy of the middle 80% of its filled states, over all its element's atoms, and its marks are the means around their 10% and 90% points. Its count includes its share of the bonds, so a formally empty shell has one too.", "Energies are from the valence-band top, and states are counted down to −12 eV, or −17 for La 5d, In 5s and In 5p. A shell may have gaps between its marks, so its centre is a mean and needn't be a level. Weight in a distant band can pull a mark far out, and the centre too.", "The shares of the highest filled and the lowest empty state are means over any states that are degenerate with them. Those within 0.3 eV can differ, since a flatter band nearby can outweigh that state.", "The rest of the states lies in shells that aren't named, such as most elements' outer s, or in no orbital, as between the atoms. Most metals' empty p shells aren't projected on, so their neighbours' counts and shares take in part of that weight.", "The d shell of La is wide enough to take in part of the neighbours' states, so its weight in the filled states can be too high.", "The f shell of La is empty in the free atom, so its count is mixed in from other states, and its weight in the filled states depends much on the projection.", "These states are calculated without spin–orbit coupling, which would split In 5p.", "The remaining notes are on the crystal's structure and ground state.", "In an intermetallic compound, boride, carbide or silicide of a transition metal, the gap in r²SCAN can be too wide as well as too narrow."], "caution": "The crystal's structure or ground state is in some doubt; see the notes after the results.", "structure": {"cell": {"a": 7.363}, "sites": [["La", "4a", 0, 0, 0], ["Cu", "16e", 0.6234, 0.6234, 0.6234], ["In", "4c", 0.25, 0.25, 0.25]], "relaxed_in": "r²SCAN", "starting_structure": "a calculated one from the Open Quantum Materials Database"}, "values": {"filled_shells": {"La 5d": {"electrons_per_atom": 2.6, "centre_eV": -3.12, "lower_mark_eV": -6.0, "upper_mark_eV": -0.6}, "La 4f": {"electrons_per_atom": 0.2, "centre_eV": -1.93, "lower_mark_eV": -4.0, "upper_mark_eV": -0.3}, "Cu 3d": {"electrons_per_atom": 9.7, "centre_eV": -3.09, "lower_mark_eV": -4.0, "upper_mark_eV": -2.2}, "In 5s": {"electrons_per_atom": 1.2, "centre_eV": -5.79, "lower_mark_eV": -7.5, "upper_mark_eV": -2.1}, "In 5p": {"electrons_per_atom": 2.5, "centre_eV": -2.42, "lower_mark_eV": -5.5, "upper_mark_eV": -0.4}}, "shares_within_0.3_eV_of_the_valence_band_top_percent": {"In 5p": 38, "La 5d": 22, "Cu 3d": 18, "La 4f": 4, "In 5s": 1, "the rest": 17}, "shares_within_0.3_eV_of_the_conduction_band_bottom_percent": {"La 5d": 69, "Cu 3d": 11, "La 4f": 1, "the rest": 18}, "shares_of_the_highest_filled_state_percent": {"In 5p": 45, "La 5d": 27, "Cu 3d": 16, "La 4f": 4, "the rest": 8}, "shares_of_the_lowest_empty_state_percent": {"La 5d": 84, "Cu 3d": 3, "the rest": 13}}, "ground_state": {"method": "r²SCAN", "program": "our DFT code", "energy_above_hull_meV_per_atom": 38, "magnetic_order": "none"}, "notes_on_the_results": {"notes": ["The remaining notes are on the crystal's structure and ground state.", "Learned potentials relaxed some other structures of this formula and put them higher, and DFT didn't calculate them, so one may still be lower."]}, "run_times": {"this_property": ["Our DFT code, r²SCAN single point with density of states (6 atoms, 7×7×7 k-mesh, 13×13×13 k-mesh for the density of states): 22 s on 4 vCPUs (AMD EPYC)."]}}